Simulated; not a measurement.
{"material": "amorphous Zn₅₂Sn₄₈ oxide", "nominal_atomic_percent": {"O": 59.68, "Sn": 19.35, "Zn": 20.97}, "how_its_cells_were_made": "The learned potential PET-MAD-S 1.6 cooled 6 melts of about 100 atoms (starting temperature 3200 to 3700 K) at 70 to 81 K/ps, with its pressure corrected to DFT's, to 45% of their starting temperature, and then to 300 K in a few ps. VASP, in r²SCAN+rVV10 without spin, then relaxed each glass's atoms and volume at 0 K. Springs kept the hot anions from pairing. So fast a quench leaves more disorder than a real glass has, and the composition may really crystallise or unmix.", "cell": "Number 5 of 6. One cell's values scatter about the glass's.", "atoms_in_the_cell": {"O": 61, "Sn": 20, "Zn": 21}, "structure": {"method": "A learned potential's quench, last relaxed in r²SCAN+rVV10 by our DFT code.", "cubic_cell_side_angstrom": 10.849, "positions_angstrom": {"O": [[2.68, 4.05, 6.19], [4.51, 6.74, 3.58], [5.23, 4.5, 4.39], [10.71, 5.49, 1.9], [8.29, 0.29, 10.81], [3.84, 1.27, 8.41], [3.58, 7.01, 9.61], [7.25, 2.3, 4.6], [3.35, 10.57, 3.03], [0.52, 10.41, 1.77], [4.34, 1.17, 5.66], [8.05, 4.69, 6.05], [1.52, 1.61, 4.57], [6.44, 5.59, 9.16], [4.11, 9.26, 5.15], [6.89, 2.74, 9.98], [10.0, 3.72, 4.03], [5.83, 5.02, 0.9], [10.02, 1.56, 9.24], [9.96, 1.59, 1.92], [2.28, 7.3, 5.71], [0.4, 7.58, 0.2], [8.55, 9.41, 4.31], [6.29, 8.54, 10.51], [5.63, 0.5, 0.59], [8.41, 6.44, 10.84], [7.97, 2.17, 7.31], [1.8, 10.67, 6.88], [9.02, 7.43, 8.14], [2.49, 7.93, 2.06], [7.34, 0.41, 2.52], [8.82, 4.39, 8.94], [1.74, 2.65, 8.87], [8.38, 3.68, 1.36], [1.97, 5.14, 3.89], [5.39, 3.27, 7.17], [6.59, 8.41, 7.8], [10.26, 8.9, 6.33], [9.5, 0.97, 5.16], [4.72, 6.19, 6.53], [0.15, 3.54, 10.77], [10.6, 7.78, 3.13], [5.9, 8.9, 2.49], [10.63, 3.35, 6.72], [8.7, 8.87, 1.52], [4.05, 3.78, 9.63], [4.17, 9.36, 7.83], [1.11, 9.71, 4.47], [6.21, 0.48, 8.79], [3.48, 1.89, 0.4], [6.77, 10.4, 6.05], [1.24, 8.03, 8.45], [2.38, 5.31, 0.39], [3.34, 9.8, 0.07], [1.5, 2.95, 2.03], [0.74, 10.32, 9.92], [8.88, 10.08, 8.07], [10.31, 6.22, 5.59], [7.07, 7.47, 5.44], [0.64, 5.27, 8.55], [8.0, 6.29, 2.92]], "Sn": [[5.11, 1.83, 10.01], [8.18, 0.93, 8.84], [6.99, 9.88, 1.02], [1.57, 9.17, 0.65], [4.03, 8.62, 3.2], [0.5, 7.79, 4.98], [8.97, 2.87, 5.67], [9.48, 7.01, 1.59], [3.48, 5.65, 5.07], [7.38, 7.36, 9.29], [3.47, 3.25, 7.76], [7.69, 0.37, 4.45], [5.15, 0.11, 7.16], [10.61, 3.41, 8.77], [7.53, 4.59, 10.66], [10.36, 3.56, 1.94], [1.62, 6.54, 9.71], [8.21, 8.77, 6.58], [2.74, 0.07, 4.97], [2.16, 3.33, 0.12]], "Zn": [[7.27, 8.01, 3.59], [1.77, 6.05, 2.21], [6.38, 5.59, 5.73], [2.47, 8.67, 7.15], [5.79, 5.4, 2.73], [10.51, 9.1, 8.54], [10.32, 0.59, 0.18], [4.46, 8.77, 9.71], [1.87, 0.56, 8.73], [7.99, 1.8, 1.4], [9.93, 5.86, 7.43], [5.49, 2.8, 5.25], [7.11, 3.9, 7.88], [10.01, 9.65, 2.95], [4.63, 5.58, 10.32], [3.91, 0.33, 1.4], [0.05, 10.77, 5.89], [1.1, 3.59, 4.97], [5.17, 8.04, 6.45], [0.95, 1.18, 2.79], [9.05, 5.52, 4.35]]}}, "density": {"method": "The volume that VASP's r²SCAN+rVV10 gave after the learned potential's quench.", "known_error": "It was 4% from the measured density (root mean square) in 45 oxide glasses and dense films.", "g_per_cm3": 6.14}, "thermal_conductivity": {"method": "Calculated by the harmonic theory of Allen and Feldman, in r²SCAN+rVV10 without spin, by our plane-wave PAW DFT code. That relaxed the cell's atoms again at its volume, to 0.003 eV/Å, and found its force constants by perturbation theory, at 500 eV and Γ. They were interpolated to 4×4×4 wavevectors, with the long-ranged forces of the Born charges. A mode's diffusivity sums its couplings to the others by the heat flux, and we gave that sum's delta function a Gaussian's standard deviation of 0.95 meV, which is four spacings of the lower half of the modes. The modes have Bose–Einstein statistics, and the structure is frozen at every temperature. Anharmonicity, the long free paths of sound waves, any electrons' heat and a film's interfaces are left out.", "known_error": "It usually reads low, and it failed its check on films. For about 55 bulk oxide glasses at room temperature, it gave a median 0.8 of the measured value, and 0.65 to 1.1 for eight in ten. About a quarter of those were measured as diffusivities, which we multiplied by our own heat capacities. For 19 oxide and nitride films the median was 0.8 too, but that range was 0.5 to 1.6, and it predicted the changes between one laboratory's films no better than assuming none. In–Zn and In–Ga–Zn oxides read 0.45 to 0.75, and no oxide of Hf or Zr could be checked. Other temperatures are nearly unchecked, and the cold values can be much lower still, as Si₃N₄'s was at 100 K.", "at_300_k_w_per_m_k": 0.835, "along_x_y_and_z_at_300_k_w_per_m_k": [0.863, 0.829, 0.812], "by_temperature_w_per_m_k": {"100 K": 0.478, "150 K": 0.624, "200 K": 0.721, "250 K": 0.788, "300 K": 0.835, "400 K": 0.892, "500 K": 0.923, "600 K": 0.942}}, "dielectric_response": {"method": "Perturbation theory in r²SCAN+rVV10 by our DFT code, on a shifted 2×2×2 mesh, with the ions' part from the harmonic modes at Γ. One soft mode can dominate that part in a cell.", "known_error": "These weren't themselves checked against measurements. In 356 oxide cells both constants were a median 2% above those of a method in VASP, whose static constant erred by about 25% against measured oxides. That one was 1.6 to 1.8 times too high for five of nine films with much La or Zr, and only 0.4 to 0.6 of the four highest measured constants, those of Nb₂O₅, SrTa₂O₆, LaLuO₃ and a bismuth borate.", "electronic_dielectric_constant": 4.21, "static_dielectric_constant": 15.9, "mean_born_charges_e": {"O": -2.06, "Sn": 3.98, "Zn": 2.2}}, "run_times": ["r²SCAN+rVV10 relaxation, perturbation theory with a field and Allen–Feldman sums in our DFT code (102 atoms): 612 s on 16 vCPUs (AMD EPYC)."]}